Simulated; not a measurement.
{"formula": "IrSb3", "space_group": "Im-3", "property": "relaxed structure and ground state", "method": {"name": "r²SCAN-L", "program": "VASP 6.6.1", "in_general": "The crystal is relaxed with density functional theory in VASP, a plane-wave PAW code, using r²SCAN-L, a meta-GGA functional that takes the density's Laplacian in place of the orbitals' kinetic energy, with spin. DFT starts from a learned potential's guess (PET-MAD or PET-OMat) where that lies near the starting structure, and from the starting structure too where the guess goes far. A few collinear magnetic orders are tried wherever a moment survives, and the relaxation keeps the starting symmetry unless such an order lowers it. All this is at 0 K, for perfectly ordered crystals, without zero-point energy, spin–orbit coupling, a Hubbard U or long-range dispersion forces. VASP gives the energies, forces and stresses, and our own optimiser moves the atoms and the cell, with the stress corrected for the finite cutoff. With moments it converges badly in VASP at these settings. In our tests on 16 small magnets a tenth of its runs failed, and only four crystals had a result after four or more hours on 16 CPUs. Four elements that it doesn't take here converged in it to energies that seem too low by over 0.1 eV per atom, and a compound could do the same.", "caveats": ["In our tests this functional took one or more elements, which it isn't run on, to energies that seem too low by over 0.1 eV per atom. A compound could do the same."]}, "structure": {"cell": {"a": 9.36}, "sites": [["Ir", "8c", 0.25, 0.25, 0.25], ["Sb", "24g", 0, 0.153, 0.3401]], "relaxed_in": "r²SCAN-L", "starting_structure": "a measured one from the Crystallography Open Database", "before_relaxation": {"space_group": "Im-3", "cell": {"a": 9.249}, "sites": [["Ir", "8c", 0.25, 0.25, 0.25], ["Sb", "24g", 0, 0.157, 0.343]]}}, "values": {"volume_Å3_per_atom": 25.63, "density_g_per_cm3": 9.03, "formation_energy_eV_per_atom": -0.336, "band_gap_eV": 0.14, "least_direct_gap_eV": 0.14, "magnetic_order": "none"}, "measured": ["Measured at an unlisted temperature: a = 9.249 Å (Kjekshus and Pedersen, Acta Crystallographica 14, 1065, 1961; COD 2310426). The relaxed volume is 3.6% larger. In the measured cell, the relaxed fractional coordinates put every atom within 0.05 Å of its measured place."], "notes_on_the_results": {"notes": ["Relaxed IrSb₃: space group Im-3, 16 atoms in the primitive cell, 25.63 Å³ per atom, 9.03 g/cm³", "Neighbours: Ir has 6 Sb at 2.65 Å [octahedron, angles 85 to 95°]. Sb has 2 Ir at 2.65 Å and 2 Sb at 2.86 and 2.99 Å.", "Formation energy: −0.336 eV per atom, from fcc Ir (space group Fm-3m) and rhombohedral Sb (space group R-3m).", "Magnetism: no moments survive from a start with parallel spins.", "Band gap (r²SCAN-L): 0.14 eV, direct, at Γ."]}, "run_times": {"this_calculation": ["VASP, r²SCAN-L single point (16 atoms, 3×3×3 k-mesh, spin-polarised, light settings): 8.1 min on 4 vCPUs (Intel Xeon).", "VASP, r²SCAN-L single point (16 atoms, 4×4×4 k-mesh): 2.1 min on 16 vCPUs (Intel Xeon).", "The learned potential PET-OMat, finite-difference Hessian to precondition DFT's relaxation (16 atoms): 10 s on 4 vCPUs (AMD EPYC).", "VASP, r²SCAN-L relaxation (16 atoms, 3×3×3 k-mesh, 7 steps): 41 min on 16 vCPUs (Intel Xeon).", "VASP, r²SCAN-L single point with band energies (16 atoms, 4×4×4 k-mesh, bands at 29 k-points): 13 min on 16 vCPUs (Intel Xeon).", "Together these used 15 vCPU-hours."]}}